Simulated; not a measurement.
{"series": "A radical breaks one of a surface atom's bonds (the etchant: H; the surface: Si₀.₅Ge₀.₅(100)-(2×1), with one X on each dimer atom; the site: atom 50, (*Si)GeX₃; the bond: to *Si (a back bond); the atom's end groups: X₃; the atom's bonds to the solid: 1; the atom that the radical attacks: the reacting one; the earlier steps: 2 × X₂)", "what_changes": "the halogen X", "about": "These values are gathered from the members' own records, and the series may have further members that aren't given here. A pair of members is compared in the methods that have both. The methods disagree on it if two put it in opposite orders, each by more than any stated margin, and it's otherwise too close to tell if one is within that margin. Signs are counted likewise. A percentage is null where the mean size is within the margin. Agreement between methods doesn't show that they're right.", "quantities": [{"quantity": "the adsorption energy, in eV", "methods_and_checks": ["Plane-wave PAW DFT on slabs in the DFT code, with no zero-point terms. A learned potential proposed the structures, r²SCAN+rVV10 converged them, and any other method is a single point on those. For five abstractions of H from silanes and germane by H or Br atoms in the gas, whose measured activation energies are 0.03 to 0.22 eV, r²SCAN+rVV10 and HSE06-D3(BJ) gave no barrier, and CCSD(T) on r²SCAN+rVV10's paths was 67% too low, so all missed our mark. The highest step of one atom's removal didn't predict the measured activation energies of eight whole etches of Si and SiO₂, and missed our mark. Three of those, all by halogens or their atoms, had a stage for which no path to a stable product was found, and the other five were off by 0.8 eV on average (about 80%). RPBE has no dispersion term, so can put a state that dispersion binds, as it does a large adsorbed molecule, far too high. The methods' agreement is therefore also counted without it."], "members": [{"member": "F", "note": "Its own record lists a doubt. Earlier steps left its group in a pit, and the value includes the relief of any strain there.", "r²SCAN+rVV10": -0.04, "HSE06-D3(BJ)": -0.02, "rev-vdW-DF2": -0.04, "RPBE": 0.03}, {"member": "Cl", "note": "Its own record lists a doubt. A search for the etchant's first reaction there has a record of its own. Earlier steps left its group in a pit, and the value includes the relief of any strain there. Its layer is crowded, and the value includes that strain or its relief.", "r²SCAN+rVV10": -0.08, "HSE06-D3(BJ)": -0.02, "rev-vdW-DF2": -0.08, "RPBE": 0.07}], "agreement": {"margin": 0.03, "all methods but RPBE": {"on_each_member's_sign": {"agree": 0, "disagree": 0, "too_close_to_tell": 2}, "on_each_pair's_order": {"agree": 0, "disagree": 0, "too_close_to_tell": 1}}, "all methods": {"on_each_member's_sign": {"agree": 0, "disagree": 1, "too_close_to_tell": 1}, "on_each_pair's_order": {"agree": 0, "disagree": 1}}, "HSE06-D3(BJ) against r²SCAN+rVV10": {"on_each_member's_sign": {"agree": 0, "disagree": 0, "too_close_to_tell": 2}, "on_each_pair's_order": {"agree": 0, "disagree": 0, "too_close_to_tell": 1}, "mean_difference": 0.04, "mean_absolute_difference_as_percent_of_the_mean_size": 66.7, "mean_absolute_difference_in_changes_between_members_as_percent_of_their_mean_size": 100.0}, "rev-vdW-DF2 against r²SCAN+rVV10": {"on_each_member's_sign": {"agree": 2, "disagree": 0}, "on_each_pair's_order": {"agree": 1, "disagree": 0}, "mean_difference": 0.0, "mean_absolute_difference_as_percent_of_the_mean_size": 0.0, "mean_absolute_difference_in_changes_between_members_as_percent_of_their_mean_size": 0.0}, "RPBE against r²SCAN+rVV10": {"on_each_member's_sign": {"agree": 0, "disagree": 1, "too_close_to_tell": 1}, "on_each_pair's_order": {"agree": 0, "disagree": 1}, "mean_difference": 0.11, "mean_absolute_difference_as_percent_of_the_mean_size": 183.3, "mean_absolute_difference_in_changes_between_members_as_percent_of_their_mean_size": 200.0}}}, {"quantity": "the reaction energy, in eV", "methods_and_checks": ["Plane-wave PAW DFT on slabs in the DFT code, with no zero-point terms. A learned potential proposed the structures, r²SCAN+rVV10 converged them, and any other method is a single point on those. For five abstractions of H from silanes and germane by H or Br atoms in the gas, whose measured activation energies are 0.03 to 0.22 eV, r²SCAN+rVV10 and HSE06-D3(BJ) gave no barrier, and CCSD(T) on r²SCAN+rVV10's paths was 67% too low, so all missed our mark. The highest step of one atom's removal didn't predict the measured activation energies of eight whole etches of Si and SiO₂, and missed our mark. Three of those, all by halogens or their atoms, had a stage for which no path to a stable product was found, and the other five were off by 0.8 eV on average (about 80%). RPBE has no dispersion term, so can put a state that dispersion binds, as it does a large adsorbed molecule, far too high. The methods' agreement is therefore also counted without it."], "members": [{"member": "F", "note": "Its own record lists a doubt. Earlier steps left its group in a pit, and the value includes the relief of any strain there.", "r²SCAN+rVV10": -1.15, "HSE06-D3(BJ)": -1.24, "rev-vdW-DF2": -1.43, "RPBE": -2.29}, {"member": "Cl", "note": "Its own record lists a doubt. A search for the etchant's first reaction there has a record of its own. Earlier steps left its group in a pit, and the value includes the relief of any strain there. Its layer is crowded, and the value includes that strain or its relief. It's to the lowest product found.", "r²SCAN+rVV10": -2.93, "HSE06-D3(BJ)": -2.74, "rev-vdW-DF2": -2.92, "RPBE": -4.64}], "agreement": {"margin": 0.03, "all methods but RPBE": {"on_each_member's_sign": {"agree": 2, "disagree": 0}, "on_each_pair's_order": {"agree": 1, "disagree": 0}}, "all methods": {"on_each_member's_sign": {"agree": 2, "disagree": 0}, "on_each_pair's_order": {"agree": 1, "disagree": 0}}, "HSE06-D3(BJ) against r²SCAN+rVV10": {"on_each_member's_sign": {"agree": 2, "disagree": 0}, "on_each_pair's_order": {"agree": 1, "disagree": 0}, "mean_difference": 0.05, "mean_absolute_difference_as_percent_of_the_mean_size": 6.9, "mean_absolute_difference_in_changes_between_members_as_percent_of_their_mean_size": 15.7}, "rev-vdW-DF2 against r²SCAN+rVV10": {"on_each_member's_sign": {"agree": 2, "disagree": 0}, "on_each_pair's_order": {"agree": 1, "disagree": 0}, "mean_difference": -0.135, "mean_absolute_difference_as_percent_of_the_mean_size": 7.1, "mean_absolute_difference_in_changes_between_members_as_percent_of_their_mean_size": 16.3}, "RPBE against r²SCAN+rVV10": {"on_each_member's_sign": {"agree": 2, "disagree": 0}, "on_each_pair's_order": {"agree": 1, "disagree": 0}, "mean_difference": -1.42, "mean_absolute_difference_as_percent_of_the_mean_size": 69.9, "mean_absolute_difference_in_changes_between_members_as_percent_of_their_mean_size": 32.0}}}]}